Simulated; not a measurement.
{"formula": "InP4N7", "space_group": "Pmn2_1", "property": "lattice thermal conductivity", "of": {"temperature_K": 600}, "method": {"name": "the phonons' Boltzmann equation with three-phonon, four-phonon and isotope scattering, and wave-like tunnelling between branches, on forces from r²SCAN", "program": "The DFT code, phono3py 4.13 and FourPhonon 1.3, with our own scripts for the force constants", "known_error": "In our test of r²SCAN near 300 K on 44 crystals that are bonded in three dimensions, it lay typically 13% above single crystals' measured values and 50% above polycrystals', and one in ten was off by a factor of 2."}, "notes": ["The crystal is taken as perfectly ordered, and any mixing of its elements on one kind of site, as in a solid solution, would usually lower the conductivity, and greatly if their masses differ widely.", "The conductivity is a mean over directions, for the perfect lattice as it is at 0 K, whether or not that survives to this temperature.", "The force constants were fitted to the forces in 70 randomly displaced supercells, with Born charges found by perturbation theory with r²SCAN.", "The strongest bonds set the cubic forces' share, which says little of a loosely held atom.", "The carriers' medians are weighted by the heat that each mode carries, and that of the free path needn't be the product of the other two. These medians follow whichever modes still carry the heat, so more scattering can raise them.", "Branches are counted from the lowest at each wavevector.", "The phonons' mesh has 243 wavevectors, and a listed mode's share of the heat is that of all its equivalent wavevectors together. The modes nearest Γ also stand for the longer waves that the mesh misses, so their shares, and those of the lowest frequencies, depend on the mesh.", "Tunnelling between branches is in the conductivity, and is left out of the shares of the heat and of the medians.", "Wavevectors q are in the reciprocal axes of the conventional cell.", "The remaining notes are on the crystal's structure and ground state.", "The gap in r²SCAN is typically 20 to 30% too narrow, by our tests."], "structure": {"cell": {"a": 12.233, "b": 4.982, "c": 4.672}, "sites": [["In", "2a", 0, 0.1729, 0], ["P", "4b", 0.119, 0.673, 0.4816], ["P", "4b", 0.2477, 0.8212, 0.9547], ["N", "2a", 0, 0.7485, 0.3692], ["N", "4b", 0.1345, 0.7532, 0.8101], ["N", "4b", 0.1511, 0.3699, 0.4084], ["N", "4b", 0.2133, 0.8794, 0.3066]], "relaxed_in": "r²SCAN", "starting_structure": "a calculated one from the Alexandria database"}, "values": {"conductivity_W_per_m_K": 3.7, "conductivity_by_axis_W_per_m_K": {"a": 2.7, "b": 4.4, "c": 3.9}, "isotopically_pure_conductivity_W_per_m_K": 3.7, "conductivity_in_100_nm_grains_W_per_m_K": 3.5, "conductivity_by_axis_within_one_100_nm_grain_W_per_m_K": {"a": 2.6, "b": 4.1, "c": 3.6}, "frequency_below_which_heat_is_carried_in_100_nm_grains_cm-1": {"50%": 254, "90%": 532}, "percent_of_heat_by_the_lowest_three_branches_in_100_nm_grains": 6, "lattice_thermal_diffusivity_mm2_per_s": 1.3, "isochoric_heat_capacity_MJ_per_m3_K": 2.89, "heat_carriers": {"median_free_path_nm": 3.9, "median_speed_km_per_s": 2.5, "median_lifetime_ps": 1.5, "percent_of_heat_capacity_that_carries_half_the_heat": 8.0}, "frequency_below_which_heat_is_carried_cm-1": {"50%": 249, "90%": 524}, "percent_of_heat_by_frequency_cm-1": {"0 to 100": 14, "100 to 200": 21, "200 to 300": 29, "300 to 400": 16, "400 to 500": 8, "500 to 600": 6, "600 to 700": 2, "over 700": 4}, "percent_of_heat_by_branch": {"1": 3, "2": 3, "3": 2, "4": 2, "5": 3, "6": 0, "7 to 72": 87}, "modes_that_carry_the_most_heat": [{"branch": 3, "at": "q = (0, 1/9, 1/9)", "equivalent_wavevectors": 4, "frequency_cm-1": 50, "speed_km_per_s": 3.7, "lifetime_ps": 9.4, "percent_of_heat": 1.6}, {"branch": 5, "at": "q = (0, 0, 1/9)", "equivalent_wavevectors": 2, "frequency_cm-1": 59, "speed_km_per_s": 4.2, "lifetime_ps": 13, "percent_of_heat": 1.6}, {"branch": 2, "at": "q = (0, 1/9, 0)", "equivalent_wavevectors": 2, "frequency_cm-1": 36, "speed_km_per_s": 4.5, "lifetime_ps": 11, "percent_of_heat": 1.4}, {"branch": 1, "at": "q = (0, 1/9, 0)", "equivalent_wavevectors": 2, "frequency_cm-1": 31, "speed_km_per_s": 3.5, "lifetime_ps": 13, "percent_of_heat": 1.0}, {"branch": 15, "at": "q = (1/3, 2/9, 2/9)", "equivalent_wavevectors": 8, "frequency_cm-1": 232, "speed_km_per_s": 5.0, "lifetime_ps": 2.1, "percent_of_heat": 0.9}, {"branch": 10, "at": "q = (0, 1/9, 2/9)", "equivalent_wavevectors": 4, "frequency_cm-1": 162, "speed_km_per_s": 5.1, "lifetime_ps": 2.7, "percent_of_heat": 0.7}, {"branch": 5, "at": "q = (1/3, 0, 0)", "equivalent_wavevectors": 2, "frequency_cm-1": 66, "speed_km_per_s": 4.6, "lifetime_ps": 3.3, "percent_of_heat": 0.6}, {"branch": 17, "at": "q = (1/3, 1/3, 1/9)", "equivalent_wavevectors": 8, "frequency_cm-1": 259, "speed_km_per_s": 4.7, "lifetime_ps": 1.6, "percent_of_heat": 0.6}], "heat_capacity_weighted_anharmonic_linewidth_percent_of_frequency": 2.3, "cubic_forces_at_classical_thermal_displacements_percent_of_harmonic": 16, "four_phonon_percent_of_heat_carrying_phonons_scattering": 15, "tunnelling_percent_of_conductivity": 17}, "ground_state": {"method": "r²SCAN", "program": "dft", "energy_above_hull_meV_per_atom": 61, "magnetic_order": "none"}, "notes_on_the_results": {"notes": ["The conductivity would be 24% higher without four-phonon scattering, and 1% lower in the relaxation-time approximation.", "Our own correction for the longest sound waves, which phono3py's mesh samples poorly, gives 3% of the conductivity.", "The grains' walls are taken to scatter every phonon. The conductivity in grains includes 0.63 W/(m K) of tunnelling, which was calculated again with the walls' scattering added to the modes' widths. The values by axis within one grain include tunnelling.", "Tunnelling isn't calculated again for the mean values without four-phonon scattering and with one isotope of each element, but is held at 0.62 W/(m K).", "By the fitted force constants, the lowest optical mode at Γ is 42 cm⁻¹, moving the atoms mostly along b, with 95% of its kinetic energy on In; and the lowest mode of the waves that double the cell, at q = (1/2, 0, 0), is 39 cm⁻¹, with 97% of its kinetic energy on In. Under 40 cm⁻¹ the fit can be off by tens of cm⁻¹, and can hide a weak instability. A mode can be low because its atoms are heavy, so these shares needn't show which atom is held most loosely.", "A separate calculation of its harmonic spectrum, by frozen waves, found no imaginary mode at its own wavevectors."]}, "run_times": {"this_property": ["Drawing of randomly displaced supercells: 3 s on 4 vCPUs (AMD EPYC).", "r²SCAN single point, 54 runs: from 6 s (120 atoms, 2 k-points) to 24 s (120 atoms, 2×2×2 k-mesh) on 16 vCPUs, summing to 10 min.", "r²SCAN single point, 20 runs: from 12 s (72 atoms, 3 k-points) to 19 s (72 atoms, 4 k-points) on 4 vCPUs (AMD EPYC), summing to 5.5 min.", "r²SCAN DFPT permittivity and Born charges with their ground state (24 atoms, 32 k-points, further k-points of its own for the field's response): 20 s on 16 vCPUs (AMD EPYC).", "phono3py and FourPhonon, phonon Boltzmann transport with three-phonon scattering and randomly sampled four-phonon processes, after a fit of force constants to given forces (24 atoms, 243 three-phonon q-points): 6.6 min on 16 vCPUs (Intel Xeon).", "Together these used 5.0 vCPU-hours."]}}